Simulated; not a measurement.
{"formula": "SrCa4Rh2", "space_group": "Ima2", "property": "Bader charges", "method": {"name": "r²SCAN, with Bader's analysis of the density", "program": "our DFT code", "known_error": "In our tests on over 100 crystals, our DFT code's and VASP's mean charges of an element differed by 0.01 e in the median, and by about 0.3 e at most, in perchlorates, where our DFT code's match a calculation with all the electrons."}, "notes": ["Sites are numbered by element in the order of the structure's list, and are given only where an element's atoms differ by 0.05 e or more.", "A Bader charge is not an oxidation state: in a salt it's usually smaller, and in an alloy it also counts how the atoms share the space.", "Our own script averages the atoms' charges, and gives any maximum of the density on a bond between two like atoms of a non-metal or metalloid to those atoms.", "Electrons between the atoms, as in an electride, count as an atom's unless the density has a maximum there."], "values": {"mean_charges_e": {"Sr": 1.0, "Ca": 0.99, "Rh": -2.48}, "charges_of_unlike_sites_e": {"Ca1": 0.81, "Ca2": 1.21, "Ca3": 0.97, "Rh1": -2.6, "Rh2": -2.37}, "mean_basin_volumes_Å3": {"Sr": 29.4, "Ca": 22.9, "Rh": 49.4}}, "structure": {"cell": {"a": 8.061, "b": 16.76, "c": 6.502}, "sites": [["Sr", "4b", 0.25, 0.1087, 0], ["Ca", "4b", 0.25, 0.5074, -0.0079], ["Ca", "4b", 0.25, 0.612, 0.5076], ["Ca", "8c", 0.0074, 0.6826, 0.9603], ["Rh", "4a", 0, 0, 0.2075], ["Rh", "4b", 0.25, 0.7423, 0.2227]], "relaxed_in": "r²SCAN", "starting_structure": "a calculated one from the Alexandria database"}, "ground_state": {"method": "r²SCAN", "program": "our DFT code", "energy_above_hull_meV_per_atom": 86, "magnetic_order": "none"}, "run_times": {"this_property": ["Our DFT code, r²SCAN single point with Bader charges (14 atoms, 240 k-points): 18 s on 16 vCPUs (AMD EPYC)."]}}